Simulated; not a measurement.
{"formula": "MnPdAl2", "space_group": "P4/mmm", "property": "electric field gradients and quadrupole couplings", "method": {"name": "r²SCAN", "program": "our DFT code", "known_error": "In our tests on 74 crystals, none a known magnet or with a U, 83 quadrupole couplings lay typically 10% from the measured ones, but small ones can be far off, and in four salts with nearly degenerate d orbitals Fe's Mössbauer splittings were mostly 1.6 to 3 times too large."}, "notes": ["The gradients are for atoms at rest. Vzz is the tensor's principal value of largest size. A coupling is the size of eQVzz/h, for the isotope's tabulated quadrupole moment Q (Stone, IAEA, INDC(NDS)-0833, 2021).", "The gradient at Pd is what is left of large parts that cancel. In our repeats of gradients over 0.3 × 10²¹ V/m² that passed our other checks, our DFT code's and VASP's sizes differed by over a quarter at 3 of 36 sites of Pd and 12 of 55 of Pt.", "The gradients are those of the magnetic state, whose order, uneven filling of the orbitals or slight distortion can give a site a gradient or an asymmetry that the structure's symmetry forbids. Where it makes a site's atoms differ, the largest is given. An NQR line leaves out the hyperfine field of that order, which would split it.", "The remaining notes are on the crystal's structure and ground state.", "r²SCAN can give a metal moments that are too large, or that the real one lacks, and can choose the wrong order."], "caution": "Some of these results are doubtful; see the notes after them.", "values": {"sites": {"Mn": {"Vzz_1e21_V_per_m2": -1.99, "asymmetry": 0.0, "isotope": "55Mn", "quadrupole_coupling_size_MHz": 15.9, "highest_NQR_line_MHz": 4.77}, "Pd": {"Vzz_1e21_V_per_m2": 5.26, "asymmetry": 0.0, "isotope": "105Pd", "quadrupole_coupling_size_MHz": 83.9, "highest_NQR_line_MHz": 25.2}, "Al": {"Vzz_1e21_V_per_m2": -0.56, "asymmetry": 0.94, "Vzz_axis": "at right angles to c", "isotope": "27Al", "quadrupole_coupling_size_MHz": 1.98, "highest_NQR_line_MHz": 0.529}}}, "structure": {"cell": {"a": 4.176, "c": 3.246}, "sites": [["Mn", "1a", 0, 0, 0], ["Pd", "1c", 0.5, 0.5, 0], ["Al", "2e", 0, 0.5, 0.5]], "relaxed_in": "r²SCAN", "starting_structure": "a calculated one from the Alexandria database"}, "ground_state": {"method": "r²SCAN", "program": "our DFT code", "energy_above_hull_meV_per_atom": 52, "magnetic_order": "ferromagnetic"}, "notes_on_the_results": {"notes": ["By Löwdin's projections, Al's p orbital along the axis of Vzz holds 0.83 electrons, and the two across it 0.80 each on average. These counts move charge from anions to cations, so they compare only between sites with like neighbours, and to about 0.03 electron. In our tests an imbalance of under 0.2 electron followed the gradient poorly.", "At Mn and Pd, a coarser mesh of k-points may change the gradient by up to a quarter, or by 0.04 × 10²¹ V/m² where it is small.", "Where the asymmetry is near 1, Vzz's sign and axis say little.", "The remaining notes are on the crystal's structure and ground state.", "Another structure of this formula, one built by analogy with a form of MnNiAl₂, in space group P4/mmm too but with its atoms arranged differently, lies 19 meV per atom below the crystal."]}, "run_times": {"this_property": ["Our DFT code, r²SCAN single point with electric field gradients, 2 runs (4 atoms, spin-polarised): 28 s (6,664 k-points) and 48 s (17,328 k-points) on 16 vCPUs.", "Our DFT code, r²SCAN single point (4 atoms, 3,630 k-points, spin-polarised): 98 s on 4 vCPUs (Intel Xeon).", "Together these used 27 vCPU-minutes."]}}